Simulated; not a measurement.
{"formula": "Sb4SiTe7", "space_group": "P-3m1", "property": "a calculation that gave no result", "of": {"calculation": "an absorption spectrum with spin–orbit coupling", "settings": {"gap": "HSE06", "wavelength": 589, "thickness": 500}}, "method": {"name": "an absorption spectrum with spin–orbit coupling, for the crystal as relaxed in r²SCAN+rVV10", "program": "dft"}, "notes": ["The remaining notes are on the crystal's structure and ground state.", "The ground state's two gaps alone don't show whether spin–orbit coupling has inverted the bands.", "Without spin–orbit coupling, a narrow gap in r²SCAN+rVV10 of a compound of Sb, Te, Hg or Tl can be too wide as well as too narrow.", "With spin–orbit coupling a gap in r²SCAN+rVV10 is usually too narrow, unless the bands are inverted, so it needn't be nearer the real one than the gap without."], "structure": {"cell": {"a": 4.247, "c": 24.018}, "sites": [["Sb", "2d", "1/3", "2/3", 0.1505], ["Sb", "2d", "1/3", "2/3", 0.417], ["Si", "1a", 0, 0, 0], ["Te", "1b", 0, 0, 0.5], ["Te", "2c", 0, 0, 0.222], ["Te", "2d", "1/3", "2/3", 0.6544], ["Te", "2d", "1/3", "2/3", 0.9339]], "relaxed_in": "r²SCAN+rVV10", "starting_structure": "a calculated one from the Alexandria database"}, "ground_state": {"method": "r²SCAN+rVV10", "program": "dft", "energy_above_hull_meV_per_atom": 62, "magnetic_order": "none"}, "notes_on_the_results": {"notes": ["With spin–orbit coupling r²SCAN's bands have no gap, against 0.24 eV without it, and a metal's spectrum with the coupling hasn't been set up here."]}, "run_times": {"this_calculation": ["r²SCAN single point (12 atoms, 27 k-points): 6 s on 4 vCPUs (Intel Xeon 6975P-C).", "r²SCAN single point (12 atoms, 144 k-points): 9 s on 16 vCPUs (AMD EPYC).", "r²SCAN single point with band energies, 4 runs (12 atoms, 144 k-points): from 14 s (bands at 9 k-points) to 27 s (bands at 72 k-points) on 4 vCPUs, summing to 85 s.", "r²SCAN single point with band energies (12 atoms, 144 k-points, bands at 7 k-points): 3 s on one H100 GPU.", "r²SCAN+SOC single point with band energies (12 atoms, 98 k-points, with a search for the band edges over many further k-points): 16 s on 16 vCPUs (AMD EPYC).", "Together these used 13 vCPU-minutes and 3 s of an H100."]}}